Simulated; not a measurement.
{"formula": "Ag3(O2)F2", "space_group": "C2/m", "property": "magnetic moments under pressure", "method": {"name": "r²SCAN, from cells of slightly less and more volume with the shape and atoms relaxed, at 0 K", "program": "dft", "known_error": "In our tests of r²SCAN on three strongly magnetic metals, the net moment's fall with pressure was within 12% of the measured one in two of them, but three times too small in YFe₂, and in 29 crystals whose d ln m/d ln V was 1 or more, another meta-GGA found no magnetic order in half, and typically differed by a factor of two in the rest."}, "notes": ["The remaining notes are on the crystal's structure and ground state.", "r²SCAN can give a metal moments that are too large, or that the real one lacks, and can choose the wrong order."], "caution": "The crystal's structure or ground state is in some doubt; see the notes after the results.", "values": {"log_moment_slope_with_log_volume": 0.51, "hydrostatic_bulk_modulus_GPa": 49.6}, "structure": {"cell": {"a": 7.188, "b": 3.668, "c": 7.206, "beta": 92.64}, "sites": [["Ag", "2a", 0, 0, 0], ["Ag", "4i", 0.3286, 0, 0.709], ["O", "4i", 0.0866, 0, 0.466], ["F", "4i", 0.3396, 0, 0.1485]], "relaxed_in": "r²SCAN", "starting_structure": "a calculated one from the Alexandria database"}, "ground_state": {"method": "r²SCAN", "program": "dft", "energy_above_hull_meV_per_atom": 104, "magnetic_order": "ferromagnetic", "kind_of_order_is_decided_in_this_method": false}, "notes_on_the_results": {"notes": ["With 2% less and more volume (steps of 0.02 in ln V), and the shape and atoms relaxed, in the same magnetic order, the pressure changes by +1.01 and −0.97 GPa, which is a bulk modulus of 49.6 GPa. Each 1% of volume changes a by −0.09%, b by −0.56% and c by 1.65%, and the angles too.", "The integral of the spin density's size, which is 0.16 μB per atom, changes by −0.88% when squeezed and by +1.17% when stretched, so d ln m/d ln V is 0.51. The net moment changes by −0.003 and +0.011 μB per formula unit.", "The remaining notes are on the crystal's structure and ground state.", "The magnetic order is undecided, since the lowest states are too close to rank with confidence.", "The crystal's O₂ or O₃ groups have unpaired electrons, which r²SCAN spreads into a band. The superoxides of K, Rb and Cs are really insulators (Kováčik et al., 2012, arXiv:1206.1423), and this crystal may well be one too."]}, "run_times": {"this_property": ["r²SCAN relaxation in a fixed cell, 9 runs (7 atoms, 1,024 k-points, spin-polarised): from 29 s (4 steps) to 68 s (5 steps) on 16 vCPUs (Intel Xeon), summing to 6.2 min."]}}